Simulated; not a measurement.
{"title": "On chlorinated monoclinic HfO₂(-111), with 9.2 Cl per nm², one Hf atom takes 1 CH₃COO in exchange for the surface's halide", "sort": "ligand exchange", "process": "A model of a step in thermal atomic layer etching. Materials and reagents are varied systematically, so this pair needn't be a known or workable etch.", "surface": "chlorinated monoclinic HfO₂(-111), with 9.2 Cl per nm². The reacting atom is one of the top Hf atoms, chosen for its bonds to Cl. As prepared it has 4 O and 3 Cl as neighbours, of which no Cl is terminal. But the starting surface here is a rebuilt form that a search found, 0.76 eV below the prepared one in r²SCAN+rVV10, in which the Hf atom has already come out onto the surface, 3.2 Å from its site, and has 5 Cl and 1 O as neighbours. Some O and Cl have also changed sites.", "notation": "Each energy is that of its equation's right side less the left, so it's negative where energy is released. What isn't in square brackets is a gas.", "series": [{"series": "On chlorides, heavier halides and chlorinated surfaces, a metal atom takes 1 CH₃COO in exchange for the surface's halide", "what_changes": "the surface", "here": "chlorinated monoclinic HfO₂(-111), with 9.2 Cl per nm²"}, {"series": "On chlorinated monoclinic HfO₂(-111), with 9.2 Cl per nm², one Hf atom takes 1 of an anionic ligand in exchange for the surface's halide", "what_changes": "the ligand", "here": "CH₃COO"}, {"series": "On chlorinated monoclinic HfO₂(-111), with 9.2 Cl per nm², one Hf atom takes one CH₃COO after another", "what_changes": "their number", "here": 1}], "method": {"slab": "The slab was cut from the bulk crystal, with 3 trilayers, of which the lowest is held. Some of the top layer's O were each exchanged for two Cl, at places that were sought with the learned potential PET-MAD and ranked in r²SCAN+rVV10. Its back has the same ending, which is held too. For this record DFT relaxed all but the 42 held atoms of the slab's 120 (Hf₃₆O₆₀Cl₂₄), in a periodic cell of 11.87 by 12.09 Å at 114° (1.31 nm²) that is 30 Å high.", "dft": "Plane-wave PAW DFT in our DFT code, with a cutoff of 570 eV (around which the plane waves fade out), the Γ point alone, Gaussian smearing of 0.02 eV and a dipole correction. Each gas is one molecule in a box, at the same cutoff. Structures were converged on r²SCAN+rVV10's own forces, to 0.03 eV/Å unless a doubt says otherwise, by our optimiser, in which a learned potential only chooses the next point. Each energy is then a single point with a search for lower electronic states, magnetic ones included. The values in HSE06-D3(BJ), rev-vdW-DF2, RPBE and ωB97M-V are such single points on r²SCAN+rVV10's structures, and not those methods' own minima or saddles. RPBE has no dispersion term, so can put a state that dispersion binds, as it does a large adsorbed molecule, far too high.", "search": "Each changed surface was searched with the potential PET-MAD-S 1.6, learned from r²SCAN without spin, with D3(BJ) added, in 288 to 528 relaxations from random starts, short hot dynamics, ligands placed anew and hops of anions. Only forms in which every ligand is whole and bonded to the reacting atom, and no other metal atom has moved by over 1.6 Å, were counted. Those counts include a deeper search, from new starts and with more moves of anions, for the starting surface, the surface with 1 CH₃COO on its Hf atom and 1 Cl fewer and the surface without its Hf atom and 4 Cl. The prepared surface stays the start unless DFT puts another form over 0.1 eV lower. The vacancy was also searched without the limit on moves, which gained 0.1 eV at most. More starts were then made from these states' forms and their relatives' (with other ligands, or more or fewer, on this slab or a like one), and most were first relaxed and ranked with a second learned potential. Such a start led DFT to the given form of [the starting surface] and [the surface with 1 CH₃COO on its Hf atom and 1 Cl fewer]. This record's counts and times leave out that ranking, and the starts that weren't kept. Molecules' shapes and spins were searched with the learned potential OrbMol-v2. DFT relaxed the lowest one or few of each, and its own lowest is given. A lower form may exist."}, "known_errors": ["This sort missed our check against the temperatures at which chlorosilanes and TiCl₄ begin to etch fluoride powders, which tests only an order. Over 17 cases, the energy of an atom's whole removal from one flat face in r²SCAN+rVV10 put 28 of 38 like pairs (74%) in the measured order, where the mark was 75% and chance gives 50%. Those cases rest on seven slabs, and no other ligand or sort of surface was tested.", "A search with twice the effort and another seed led DFT to a form of one of the changed surfaces over 0.1 eV lower in 11 of 46 repeated cases (by up to 1.33 eV). Those repeats were made without any deeper search. On halides, slabs with 1.5 to 2.1 times the atoms changed 12 cases' energies by 0.076 eV on average (2.1% of their mean size), and by at most 0.22. VASP, on the same structures and where it found the same total moments, changed 26 cases' energies by 0.035 eV on average (1.3% of their mean size), and by at most 0.18. A finer k-mesh changed 24 cases' energies by 0.007 eV on average (0.2% of their mean size), and by at most 0.08.", "With two or more ligands on the atom, one search alone can miss a far lower form. ", "Molecules and crystals passed our check of the changes between like cases, against measured or tabulated enthalpies, which include the vibrations that these energies lack. r²SCAN+rVV10's mean errors, with their shares of the enthalpies' mean size, were 0.17 eV (5%) for 19 sublimations of halides, 0.10 eV (9%) for 13 gaseous dimers and adducts, 0.31 eV (33%) for 9 gas reactions that each exchange two to four F for Cl (half of it from InF₃ alone) and 0.33 eV (35%) for 4 reactions that form gaseous acetylacetonates. In the first two groups its values mostly lie above the enthalpies. On r²SCAN+rVV10's structures the four shares were 4, 8, 50 and 52% in HSE06-D3(BJ); 11, 10, 39 and 46% in rev-vdW-DF2; 43, 42, 41 and 53% in RPBE; 4, 5, 35 and 24% in ωB97M-V.", "Energies are electronic ones, extrapolated to no smearing, with no zero-point, thermal or entropy terms and no spin–orbit coupling. They hold for this slab and coverage, and the slab's size wasn't varied for this case.", "These are differences between minima. No barrier was calculated, nor any decomposition of the ligands, and each gas is the one written molecule, though some would condense or form larger ones."], "doubts": ["Its Cl are crowded, as close as about 3 Å, so taking one off also releases strain."], "values": [{"quantity": "energy to take up the last ligand from its acid", "definition": "[the starting surface] + CH₃COOH → [the surface with 1 CH₃COO on its Hf atom and 1 Cl fewer] + HCl", "eV": {"r²SCAN+rVV10": -0.79, "HSE06-D3(BJ)": -0.62, "rev-vdW-DF2": -0.6, "RPBE": 0.28, "ωB97M-V": -0.88}, "agreement": "The 4 methods with dispersion agree on the sign, and span 0.28 eV, or 35% of r²SCAN+rVV10's value. RPBE, without dispersion, has the opposite sign to r²SCAN+rVV10."}, {"quantity": "energy for the atom to leave with its ligands", "definition": "[the surface with 1 CH₃COO on its Hf atom and 1 Cl fewer] → [the surface without its Hf atom and 4 Cl] + HfCl₃(CH₃COO)", "eV": {"r²SCAN+rVV10": 3.01, "HSE06-D3(BJ)": 3.17, "rev-vdW-DF2": 2.45, "RPBE": -0.09, "ωB97M-V": 3.31}, "agreement": "The 4 methods with dispersion agree on the sign, and span 0.86 eV, or 29% of r²SCAN+rVV10's value. RPBE, without dispersion, has the opposite sign to r²SCAN+rVV10."}, {"quantity": "energy for the atom to leave as its plain halide", "definition": "[the starting surface] → [the surface without its Hf atom and 4 Cl] + HfCl₄", "eV": {"r²SCAN+rVV10": 2.27, "HSE06-D3(BJ)": 2.53, "rev-vdW-DF2": 1.85, "RPBE": 0.02, "ωB97M-V": 2.51}, "agreement": "The 4 methods with dispersion agree on the sign, and span 0.68 eV, or 30% of r²SCAN+rVV10's value."}, {"quantity": "energy of the whole removal from this site", "definition": "[the starting surface] + CH₃COOH → [the surface without its Hf atom and 4 Cl] + HfCl₃(CH₃COO) + HCl", "eV": {"r²SCAN+rVV10": 2.22, "HSE06-D3(BJ)": 2.55, "rev-vdW-DF2": 1.85, "ωB97M-V": 2.43}}], "notes": ["With 1 CH₃COO, 1 of the surface's own O has changed site. That state's energy includes this, on which the methods can differ much.", "With 1 CH₃COO, the Hf atom has moved 3.6 Å from its place in the rebuilt surface.", "Around the vacancy, 1 of the surface's own O has changed site. That state's energy includes this, on which the methods can differ much."], "states": {"about": "All of these are r²SCAN+rVV10's, unless a key names another method. An atom's number is its place in the cell, and a bonded neighbour is any atom within about 1.3 times the sum of the covalent radii. A slab's gap and edges are those of the whole thin slab at its k-points, surface states and underside included, so they aren't the material's own. Where a molecule has no bound empty level, its LUMO is a state of its box. The dipole is the whole cell's, and is positive where its positive end is on top. Numbers differ from state to state. Positions are those of the reacting atom, its ligands and their bonded neighbours, or of the atoms around a vacancy, with the vacuum along +z.", "each": [{"state": "the starting surface", "formula": "Hf₃₆O₆₀Cl₂₄", "other_starts_relaxed_by_dft_lie_higher_by_eV": [0.72, 0.72, 0.75, 0.76], "bonded_neighbours_Å": {"Hf107": "O104 2.06, Cl109 2.29, Cl110 2.34, Cl120 2.50, Cl114 2.52, Cl116 2.86"}, "bonds_that_tie_it_to_the_surface_Å": {"Hf107": [2.06, 2.5, 2.52, 2.86]}, "bader_charges_e": {"Hf107": 2.5}, "gap_eV": {"r²SCAN+rVV10": 3.55, "HSE06-D3(BJ)": 4.51}, "band_edges_from_the_vacuum_eV": {"r²SCAN+rVV10": {"highest_filled": -7.9, "lowest_empty": -4.36}, "HSE06-D3(BJ)": {"highest_filled": -8.5, "lowest_empty": -4.0}}, "dipole_e_Å": -0.1, "positions_Å": "O104 6.71 9.08 15.71; Hf107 6.29 8.54 17.65; Cl109 7.94 8.76 19.23; Cl110 4.61 7.65 19.00; Cl114 7.03 6.25 16.92; Cl116 3.93 8.69 16.04; Cl120 5.54 10.93 17.63"}, {"state": "the surface with 1 CH₃COO on its Hf atom and 1 Cl fewer", "formula": "Hf₃₆C₂H₃O₆₂Cl₂₃", "other_starts_relaxed_by_dft_lie_higher_by_eV": [0.58, 0.6, 0.61, 0.81, 1.02, 1.02, 1.09], "bonded_neighbours_Å": {"Hf107": "O97 2.04, O123 2.11, Cl115 2.37, Cl117 2.42, Cl110 2.48, Cl113 2.51"}, "bonds_that_tie_it_to_the_surface_Å": {"Hf107": [2.04, 2.42, 2.48, 2.51]}, "ligands'_bonds_to_metal_atoms_Å": ["CH₃COO: O120–Hf88 2.27, O120–Hf101 2.20, O123–Hf107 2.11"], "rise_from_its_starting_place_Å": -0.24, "bader_charges_e": {"Hf107": 2.59, "O120": -1.32, "O123": -1.3, "sum over the ligands": -0.72}, "gap_eV": {"r²SCAN+rVV10": 3.23, "HSE06-D3(BJ)": 4.19}, "band_edges_from_the_vacuum_eV": {"r²SCAN+rVV10": {"highest_filled": -7.39, "lowest_empty": -4.16}, "HSE06-D3(BJ)": {"highest_filled": -7.98, "lowest_empty": -3.79}}, "dipole_e_Å": 0.3, "positions_Å": "Hf88 2.13 9.05 14.40; O97 3.94 5.13 15.45; Hf101 5.23 10.72 14.77; Hf107 4.36 5.53 17.40; Cl110 1.89 5.54 17.39; Cl113 6.79 5.95 16.93; Cl115 4.52 6.02 19.71; Cl117 4.82 3.16 17.56; O120 3.80 9.47 15.88; C121 3.98 8.77 16.98; C122 4.10 9.48 18.27; O123 3.98 7.54 16.89; H124 4.34 10.54 18.14; H125 3.12 9.41 18.75; H126 4.82 8.98 18.91"}, {"state": "CH₃COOH", "formula": "C₂H₄O₂", "bonded_neighbours_Å": {"H1": "O2 0.97"}, "bader_charges_e": {"H1": 0.59, "O5": -1.23}}, {"state": "HCl", "formula": "HCl", "bonded_neighbours_Å": {"H1": "Cl2 1.28"}, "bader_charges_e": {"H1": 0.29, "Cl2": -0.29}}, {"state": "the surface without its Hf atom and 4 Cl", "formula": "Hf₃₅O₆₀Cl₂₀", "other_starts_relaxed_by_dft_lie_higher_by_eV": [0.0, 0.34, 0.34, 0.5], "bonded_neighbours_Å": {"Cl115": "Hf94 2.48, Hf101 2.60", "O104": "Hf88 1.93, Hf101 1.98", "Hf101": "O104 1.98, O98 1.98, O77 2.00, O93 2.15, O87 2.29, Cl115 2.60", "Hf94": "O99 2.06, O85 2.11, O82 2.12, O93 2.16, O73 2.22, Cl115 2.48, Cl111 2.68", "Cl108": "Hf59 2.53, Hf89 2.55", "Cl109": "Hf95 2.54, Hf100 2.62", "Hf89": "O105 2.04, O80 2.05, O85 2.20, O83 2.25, O71 2.34, Cl114 2.38, Cl108 2.55", "Hf88": "O104 1.93, O84 2.08, O92 2.14, O79 2.20, O72 2.24, O87 2.26, Cl113 2.69"}, "gap_eV": {"r²SCAN+rVV10": 3.48, "HSE06-D3(BJ)": 4.45}, "dipole_e_Å": 0.34, "positions_Å": "Hf88 2.24 9.04 14.48; Hf89 7.80 5.41 14.71; Hf94 8.46 9.37 14.71; Hf101 5.12 10.62 14.81; O104 3.85 9.27 15.52; Cl108 5.81 6.82 13.96; Cl109 3.71 5.14 16.27; Cl115 6.57 9.03 16.29"}, {"state": "HfCl₃(CH₃COO)", "formula": "HfC₂H₃O₂Cl₃", "bonded_neighbours_Å": {"Hf1": "O8 2.13, O5 2.20, Cl3 2.31, Cl2 2.31, Cl4 2.33, C6 2.54"}, "bader_charges_e": {"Hf1": 2.5, "Cl2": -0.61, "Cl3": -0.61, "Cl4": -0.62, "O5": -1.24, "O8": -1.24}, "homo_lumo_gap_eV": {"r²SCAN+rVV10": 5.31, "HSE06-D3(BJ)": 6.29}, "positions_Å": "Hf1 8.54 7.78 10.63; Cl2 10.56 6.71 10.28; Cl3 6.82 6.37 11.25; Cl4 8.93 9.03 12.56; O5 8.00 7.73 8.50; C6 7.87 8.99 8.50; C7 7.45 9.75 7.30; O8 8.10 9.60 9.61; H9 7.51 9.13 6.41; H10 6.42 10.08 7.44; H11 8.06 10.65 7.20"}, {"state": "HfCl₄", "formula": "HfCl₄", "bonded_neighbours_Å": {"Hf1": "Cl5 2.30, Cl4 2.30, Cl2 2.30, Cl3 2.30"}, "bader_charges_e": {"Hf1": 2.39, "Cl5": -0.6}}]}, "run_times": ["r²SCAN+rVV10 relaxation in our DFT code, with the learned potential PET-MAD choosing the steps, 25 runs (115 to 126 atoms): 49 to 269 s each on 16 vCPUs (AMD EPYC, AMD EPYC 9755, Intel Xeon).", "r²SCAN+rVV10 single point in our DFT code, with a search for lower electronic states, 25 runs (115 to 126 atoms): 109 to 364 s each on 16 vCPUs (AMD EPYC, AMD EPYC 9755, Intel Xeon).", "search for low forms with the learned potential PET-MAD and D3(BJ), 4 runs (115 to 126 atoms): 1,107 to 3,433 s each on 16 vCPUs (AMD EPYC, Intel Xeon).", "search for low forms with the learned potential PET-MAD and D3(BJ), 3 runs (115 to 120 atoms): 1,703 to 2,134 s each on 32 vCPUs (AMD EPYC, Intel Xeon).", "rev-vdW-DF2 single point in our DFT code, with a search for lower electronic states, 4 runs (115 to 126 atoms): 59 to 180 s each on 16 vCPUs (AMD EPYC, AMD EPYC 9755).", "RPBE single point in our DFT code, with a search for lower electronic states, 4 runs (115 to 126 atoms): 42 to 152 s each on 16 vCPUs (AMD EPYC, AMD EPYC 9755).", "HSE06-D3(BJ) single point in our DFT code, with a search for lower electronic states, 2 runs (120 to 126 atoms): 22 to 26 s each on one H100.", "ωB97M-V single point in our DFT code, with a search for lower electronic states, 2 runs (120 to 126 atoms): 75 to 77 s each on one H100.", "search for a molecule's low forms with the learned potential OrbMol-v2, 4 runs (2 to 11 atoms): 9 to 33 s each on 8 vCPUs (AMD EPYC, Intel Xeon).", "r²SCAN+rVV10 relaxation of a molecule in our DFT code, with the learned potential OrbMol-v2 choosing the steps, 4 runs (2 to 11 atoms): 13 to 66 s each on 16 vCPUs (AMD EPYC, Intel Xeon).", "r²SCAN+rVV10 single point of a molecule in our DFT code, with a search for lower electronic states, 3 runs (2 to 8 atoms): 37 to 41 s each on 8 vCPUs (AMD EPYC).", "rev-vdW-DF2 single point of a molecule in our DFT code, with a search for lower electronic states, 3 runs (2 to 8 atoms): 21 to 25 s each on 8 vCPUs (AMD EPYC).", "RPBE single point of a molecule in our DFT code, with a search for lower electronic states, 3 runs (2 to 8 atoms): 9 to 12 s each on 8 vCPUs (AMD EPYC).", "HSE06-D3(BJ) single point of a molecule in our DFT code, with a search for lower electronic states, 2 runs (2 to 8 atoms): 17 to 28 s each on 8 vCPUs (AMD EPYC).", "ωB97M-V single point of a molecule in our DFT code, with a search for lower electronic states, 2 runs (2 to 8 atoms): 60 to 117 s each on 8 vCPUs (AMD EPYC).", "HSE06-D3(BJ) single point in our DFT code, with a search for lower electronic states (115 atoms): 23 s on one H200.", "ωB97M-V single point in our DFT code, with a search for lower electronic states (115 atoms): 60 s on one H200.", "r²SCAN+rVV10 single point of a molecule in our DFT code, with a search for lower electronic states (11 atoms): 82 s on 16 vCPUs (AMD EPYC).", "rev-vdW-DF2 single point of a molecule in our DFT code, with a search for lower electronic states (11 atoms): 56 s on 16 vCPUs (Intel Xeon).", "RPBE single point of a molecule in our DFT code, with a search for lower electronic states (11 atoms): 29 s on 16 vCPUs (AMD EPYC).", "HSE06-D3(BJ) single point of a molecule in our DFT code, with a search for lower electronic states, 2 runs (5 to 11 atoms): 12 s each on one H100.", "ωB97M-V single point of a molecule in our DFT code, with a search for lower electronic states (11 atoms): 27 s on one H100.", "ωB97M-V single point of a molecule in our DFT code, with a search for lower electronic states (5 atoms): 16 s on one H200.", "HSE06-D3(BJ) single point in our DFT code, with a search for lower electronic states (115 atoms): 547 s on 16 vCPUs (AMD EPYC).", "ωB97M-V single point in our DFT code, with a search for lower electronic states (115 atoms): 2,744 s on 16 vCPUs (AMD EPYC)."]}